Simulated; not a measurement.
{"formula": "K2NaFeF6", "space_group": "Fm-3m", "property": "dielectric response", "method": {"name": "r²SCAN+U (U = 2.5 eV on Fe) finite displacements for the vibrations and the Born charges, by forces and Berry phases, and HSE06 perturbation theory for the electronic permittivity, at 0 K, in its magnetic order and averaged over that order's domains", "program": "dft", "known_error": "In our tests of this method on magnetic insulators in which HSE06 gave a value, most of them with a U, the electronic permittivity was typically 5% from the measured one (12 crystals, whose mean errors reached 10%), and the static one typically 7% (15, many measured at room temperature, whose mean errors reached 21%)."}, "notes": ["Perturbation theory here doesn't take r²SCAN with spin, so the electronic permittivity is HSE06's, on the same structure.", "The indices and the reflectance, at normal incidence, hold well below the gap and above the vibrations, and the polarisability is by Clausius and Mossotti's relation.", "Tensors have x along a and y in the plane of a and b, and a Born tensor is that of the atom at its site's listed position, with a row for each direction of the field.", "The listed frequencies are harmonic, at Γ and transverse, with each degenerate set given once, and a negative one is imaginary. Stability away from Γ wasn't calculated.", "The remaining notes are on the crystal's structure and ground state.", "In our tests on five chlorides and bromides, the gap in r²SCAN with a U was up to 1.5 eV too narrow. We have tested no fluoride, whose gap may be several eV too narrow.", "r²SCAN+U can choose the wrong magnetic order, or give one to a crystal that really has none."], "caution": "Some of these results are doubtful; see the notes after them.", "values": {"static_permittivity": null, "electronic_permittivity": 2.06, "ionic_permittivity": null, "refractive_index": 1.44, "principal_refractive_indices": [1.435, 1.435, 1.435], "birefringence": 0.0, "reflectance_below_the_gap": 0.032, "electronic_polarisability_Å3_per_formula_unit": 8.88, "static_permittivity_tensor": null, "electronic_permittivity_tensor": [[2.06, 0, 0], [0, 2.06, 0], [0, 0, 2.06]], "born_charges_e": [{"site": "K", "mean": 1.17}, {"site": "Na", "mean": 1.15}, {"site": "Fe", "mean": 3.03}, {"site": "F", "mean": -1.09, "tensor": [[-1.55, 0, 0], [0, -0.85, 0], [0, 0, -0.85]]}], "infrared_active_frequencies_cm-1": [105, 226, 293, 494], "permittivity_that_each_adds": null, "other_optical_frequencies_cm-1": [-38, 108, 146, 253, 402, 549], "highest_polar_longitudinal_frequency_cm-1": 569}, "structure": {"cell": {"a": 8.293}, "sites": [["K", "8c", 0.25, 0.25, 0.25], ["Na", "4a", 0, 0, 0], ["Fe", "4b", 0.5, 0.5, 0.5], ["F", "24e", 0.2666, 0, 0]], "relaxed_in": "r²SCAN+U (U = 2.5 eV on Fe)", "starting_structure": "a calculated one from the Materials Project"}, "ground_state": {"method": "r²SCAN+U", "program": "dft", "energy_above_hull_meV_per_atom": 0, "magnetic_order": "antiferromagnetic"}, "notes_on_the_results": {"notes": ["The static permittivity is too unsure to count as a result. A vibration at Γ is imaginary, at 38i cm⁻¹, so in r²SCAN+U the crystal would distort, unless zero-point motion or heat holds it. The ions' response holds only at a minimum. Moving the atoms along the vibration at 38i cm⁻¹ would lower the space group to I4/m, R-3 or C2/m, or further, depending on how its components are combined. As calculated, the static permittivity would be 8.31.", "The lowest optical vibration's kinetic energy is 100% F, and the highest one's 100% F.", "The structure's symmetry forbids piezoelectricity.", "For comparison, the crystal was relaxed again and calculated wholly in PBEsol, with a U of 3.5 eV on Fe. Its volume there is 1.2% larger. Its gap on the k-mesh is then 3.14 eV. That gives a mean electronic permittivity of 2.23 and no firm static one, with the lowest vibration at 55i cm⁻¹. That relaxation, and any run in PBEsol with phonons or Berry phases, count in this record's times, but not in its values."]}, "run_times": {"this_property": ["r²SCAN+U finite-difference Γ-point phonons with their ground state (20 atoms, 36 k-points, spin-polarised): 58 s on 16 vCPUs (AMD EPYC).", "r²SCAN+U single point with Berry-phase polarisation, 10 runs (20 atoms, 48 k-points, spin-polarised): 20 to 63 s each on 4 vCPUs, summing to 7.8 min.", "r²SCAN+U single point with Berry-phase polarisation, 3 runs (20 atoms, 48 k-points, spin-polarised): 9 to 18 s each on 16 vCPUs, summing to 39 s.", "HSE06 single point (20 atoms, 8 k-points, spin-polarised): 12 s on 16 vCPUs (AMD EPYC).", "HSE06 DFPT permittivity and Born charges with their ground state (20 atoms, 8 k-points, further k-points of its own for the field's response, spin-polarised): 3.0 min on 16 vCPUs (Intel Xeon).", "PBEsol+U single point, 2 runs (20 atoms, spin-polarised): 11 s (36 k-points) and 17 s (150 k-points) on 4 vCPUs (AMD EPYC).", "PBEsol+U relaxation (20 atoms, 36 k-points, spin-polarised, 5 steps): 16 s on 4 vCPUs (AMD EPYC).", "PBEsol+U single point with band energies, 2 runs (20 atoms, 150 k-points, spin-polarised): 12 s (bands at 21 k-points) and 18 s (bands at 65 k-points) on 16 vCPUs (AMD EPYC).", "PBEsol+U DFPT Γ-point phonons, permittivity and Born charges with their ground state (20 atoms, 36 k-points, further k-points of its own for the field's response, spin-polarised): 34 s on 16 vCPUs (AMD EPYC).", "Together these used 2.1 vCPU-hours."]}}